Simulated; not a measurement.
{"formula": "Na2Ni(C5O5)2·6H2O", "space_group": "P-1", "property": "band gap and magnetic moments under pressure", "method": {"name": "r²SCAN+U+rVV10 (U = 2.4 eV on Ni), from cells of slightly less and more volume with the shape and atoms relaxed, at 0 K", "program": "dft", "known_error": "In our tests of r²SCAN on nine mostly stiff crystals without moments, the gap's dE/d ln V was on average 1.0 eV from the measured one and its dE/dP 7 meV per GPa, though a soft crystal's error per GPa can be many times that, and those tests say nothing of a magnet's slopes."}, "notes": ["The remaining notes are on the crystal's structure and ground state.", "In our tests on oxides of divalent Mn or Ni, the gap in r²SCAN with a U was mostly too narrow, by up to 1.8 eV.", "r²SCAN+U+rVV10 can choose the wrong magnetic order, or give one to a crystal that really has none."], "caution": "Some of these results are doubtful; see the notes after them.", "values": {"gap_slope_with_pressure_meV_per_GPa": null, "gap_slope_with_log_volume_eV": null, "least_direct_gap_slope_with_log_volume_eV": 1.33, "log_moment_slope_with_log_volume": 0.0, "hydrostatic_bulk_modulus_GPa": 21.1}, "structure": {"cell": {"a": 6.747, "b": 7.851, "c": 8.538, "alpha": 101.85, "beta": 111.25, "gamma": 97.2}, "sites": [["Na", "2i", 0.2436, 0.0065, 0.4953], ["Ni", "1a", 0, 0, 0], ["H", "2i", 0.1384, 0.3221, 0.595], ["H", "2i", 0.1321, 0.2496, 0.7509], ["H", "2i", 0.2822, 0.8739, 0.808], ["H", "2i", 0.3073, 0.8146, 0.0465], ["H", "2i", 0.3186, 0.7383, 0.6615], ["H", "2i", 0.4159, 0.0213, 0.1311], ["C", "2i", 0.1856, 0.318, 0.252], ["C", "2i", 0.1893, 0.3505, 0.093], ["C", "2i", 0.258, 0.4882, 0.385], ["C", "2i", 0.28, 0.5372, 0.1227], ["C", "2i", 0.3264, 0.6259, 0.3072], ["O", "2i", 0.0922, 0.215, 0.6251], ["O", "2i", 0.1217, 0.1636, 0.261], ["O", "2i", 0.118, 0.2289, 0.9518], ["O", "2i", 0.264, 0.5146, 0.5354], ["O", "2i", 0.2884, 0.9357, 0.034], ["O", "2i", 0.3065, 0.6074, 0.0125], ["O", "2i", 0.3464, 0.8651, 0.722], ["O", "2i", 0.4059, 0.7857, 0.3819]], "relaxed_in": "r²SCAN+U+rVV10 (U = 2.4 eV on Ni)", "starting_structure": "a measured one from the Crystallography Open Database"}, "ground_state": {"method": "r²SCAN+U+rVV10", "program": "dft", "energy_above_hull_meV_per_atom": 163, "band_gap_eV": 2.08, "magnetic_order": "ferromagnetic", "kind_of_order_is_decided_in_this_method": false}, "notes_on_the_results": {"notes": ["With 2% less and more volume (steps of 0.02 in ln V), and the shape and atoms relaxed, in the same magnetic order, the pressure changes by +0.45 and −0.39 GPa, which is a bulk modulus of 21.1 GPa. Each 1% of volume changes a by 0.72%, b by 0.22% and c by 0.21%, and the angles too.", "The r²SCAN+U+rVV10 gap changes by −24 meV when squeezed and by +15 meV when stretched. Those make no single slope. The squeezed side alone gives a dE/d ln V of 1.21 eV and the stretched side 0.77, and neither counts as a result.", "The least direct gap changes by −27 meV when squeezed and by +26 meV when stretched, so its dE/d ln V is 1.33 eV and its dE/dP is −62.9 meV per GPa.", "The integral of the spin density's size, which is 0.05 μB per atom, changes by +0.01% when squeezed and by −0.01% when stretched, so d ln m/d ln V is 0.00. The net moment doesn't change.", "The remaining notes are on the crystal's structure and ground state.", "The magnetic order is undecided, since the lowest states are too close to rank with confidence."]}, "run_times": {"this_property": ["r²SCAN+U+rVV10 relaxation in a fixed cell, 9 runs (41 atoms, 112 k-points, spin-polarised): from 75 s (2 steps) to 7.6 min (7 steps) on 16 vCPUs (Intel Xeon), summing to 34 min.", "r²SCAN+U+rVV10 single point with band energies, 3 runs (41 atoms, 112 k-points, spin-polarised): from 70 s (bands at 55 k-points) to 84 s (bands at 54 k-points) on 16 vCPUs (Intel Xeon), summing to 3.9 min.", "Together these used 10 vCPU-hours."]}}